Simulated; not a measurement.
{"material": "monolayer ZrS₂ on Ta(111)", "family": "contacts to monolayer semiconductors", "design": {"channel": "ZrS2", "contact": "Ta", "face": "(111)"}, "system": "monolayer ZrS₂ on Ta(111)", "channel": "ZrS₂", "contact": "Ta", "contact_structure": "bcc", "contact_face": "(111)", "method": "One unstrained sheet on a slab of the contact, relaxed in r²SCAN+rVV10 by our DFT code, with 0.1 eV of Gaussian smearing, from a structure that the learned potential PET-MAD had chosen and relaxed. The free sheet's HSE06 band edges, with spin–orbit shifts from r²SCAN in VASP, are placed by the electrostatic potential at the sheet's innermost atoms. The values are the cells' weighted mean.", "check_against_measurements": {"summary": "Against published spectra of 18 monolayers on clean conductors (such as those of Bruix et al.), hole barriers were 0.20 eV off (root mean square, and 0.64 at worst), and the change from one channel to another 0.13 eV off, while three monolayer transistors' electron barriers (Xing et al. and Liu et al.) were 0.16 to 0.63 eV under the calculated ones. The change from one contact to another is much less sure: in those spectra it was 0.23 eV off, no better than predicting no change (0.20), and in devices, mostly of thicker flakes that were calculated as one sheet, it was 0.34 eV off against 0.42, a gain that rests on one laboratory's series, with only 5 of 14 large calculated changes measured at half their size or more. One more measured contact gave no result, as its relaxation didn't settle. A later comparison, with one spectrum each of MoSSe, WSSe, PtTe₂, phosphorene, arsenene and PbI₂ (such as that of Sakano et al.), was worse: their hole barriers were 0.38 eV off (0.73 for phosphorene), and a change of channel 0.41 eV, against 0.73 for predicting none. Beyond those, only the dichalcogenides of Mo and W, PtSe₂, InSe and GaSe were compared. The other properties, the metallic compounds and most of the other contacts weren't.", "properties": {"electron barrier": {"bar": "missed, with an error of 0.23 eV in a change of contact in spectra, against 0.20 for predicting no change, though it met the bar in devices and, over all the spectra, for a change of channel", "least_change_taken_as_resolved": "0.45 eV"}, "hole barrier": {"bar": "missed, with an error of 0.23 eV in a change of contact in spectra, against 0.20 for predicting no change, though it met the bar in devices and, over all the spectra, for a change of channel", "least_change_taken_as_resolved": "0.45 eV"}}, "failed": {"a barrier's change between two contacts, against spectra": "an error in a change of 0.23 eV, against a bar of 0.40 and 0.20 for predicting no change, though it beat that against devices"}}, "limits": "This is an ideal, clean and static contact to an undoped sheet, unlike a metal that is evaporated straight onto one. The free sheet's edges are moved rigidly, which leaves out the contact's screening of the gap and the mixing of their states. Barriers read from transistors can be far lower. Only pure Fe, Co and Ni have spin, and no charge density wave is looked for, though a contact's free top layer can relax into one. The sheet can shift one thin slab's work function by up to about 0.3 eV.", "caution": "Some of these results are doubtful; see the notes after them.", "definitions": "The electron barrier is the sheet's conduction edge less the Fermi level, and the hole barrier the Fermi level less its valence edge. The spacing is between the two facing planes of atoms. The work of separation parts the two without letting either relax.", "free_sheet": {"structure": "1T", "lattice_A": [3.678, 3.678], "ionisation_energy_eV": 7.059, "electron_affinity_eV": 5.073}, "values": {"electron_barrier_eV": 0.755, "hole_barrier_eV": 1.231, "work_function_of_slab_underside_eV": 3.849, "vacuum_level_change_on_adding_sheet_eV": 1.422, "rigid_work_of_separation_J_per_m2": 3.231, "spacing_between_outer_planes_A": 1.352}, "cells": [{"contact_thickness": "8 planes", "contact_strains": [-0.0071, -0.0071], "area_A2": 222.61, "weight": 0.5, "values": {"electron_barrier_eV": 0.762, "hole_barrier_eV": 1.224, "work_function_of_slab_underside_eV": 3.888, "vacuum_level_change_on_adding_sheet_eV": 1.39, "rigid_work_of_separation_J_per_m2": 3.282, "spacing_between_outer_planes_A": 1.348}, "largest_force_eV_per_A": 0.037, "structure_from_learned_potential": {"cell_A": [[-1.839, -15.927, 0.0], [12.873, -9.556, 0.0], [0.0, 0.0, 25.202]], "symbols": ["Zr", "S", "S", "Zr", "S", "S", "Zr", "S", "S", "Zr", "S", "S", "Zr", "S", "S", "Zr", "S", "S", "Zr", "S", "S", "Zr", "S", "S", "Zr", "S", "S", "Zr", "S", "S", "Zr", "S", "S", "Zr", "S", "S", "Zr", "S", "S", "Zr", "S", "S", "Zr", "S", "S", "Zr", "S", "S", "Zr", "S", "S", "Zr", "S", "S", "Zr", "S", "S", "Ta", "Ta", "Ta", "Ta", "Ta", "Ta", "Ta", "Ta", "Ta", "Ta", "Ta", "Ta", "Ta", "Ta", "Ta", "Ta", "Ta", "Ta", "Ta", "Ta", "Ta", "Ta", "Ta", "Ta", "Ta", "Ta", "Ta", "Ta", "Ta", "Ta", "Ta", "Ta", "Ta", "Ta", "Ta", "Ta", "Ta", "Ta", "Ta", "Ta", "Ta", "Ta", "Ta", "Ta", "Ta", "Ta", "Ta", "Ta", "Ta", "Ta", "Ta", "Ta", "Ta", "Ta", "Ta", "Ta", "Ta", "Ta", "Ta", "Ta", "Ta", "Ta", "Ta", "Ta", "Ta", "Ta", "Ta", "Ta", "Ta", "Ta", "Ta", "Ta", "Ta", "Ta", "Ta", "Ta", "Ta", "Ta", "Ta", "Ta", "Ta", "Ta", "Ta", "Ta", "Ta", "Ta", "Ta", "Ta", "Ta", "Ta", "Ta", "Ta", "Ta", "Ta", "Ta", "Ta"], "positions_A": [[7.404, -34.073, 17.026], [7.572, -31.776, 18.186], [8.849, -32.9, 15.07], [5.59, -30.772, 16.987], [5.646, -28.438, 17.87], [7.058, -30.096, 15.095], [3.678, -27.717, 16.428], [3.78, -25.469, 17.629], [5.337, -26.751, 14.656], [12.864, -37.238, 16.069], [12.891, -35.16, 17.619], [14.918, -36.155, 14.739], [10.987, -33.94, 16.445], [11.123, -31.755, 17.682], [12.757, -33.078, 14.745], [9.204, -30.658, 16.382], [9.318, -28.432, 17.49], [10.749, -29.852, 14.476], [7.394, -27.678, 16.009], [7.516, -25.488, 17.34], [8.968, -26.732, 14.089], [5.61, -24.452, 16.11], [5.587, -22.433, 17.704], [7.442, -23.081, 14.533], [3.781, -21.226, 16.426], [3.416, -19.164, 17.866], [5.776, -19.926, 15.045], [14.735, -33.991, 16.333], [14.649, -31.811, 17.613], [16.533, -32.763, 14.741], [12.854, -30.754, 16.06], [12.811, -28.592, 17.316], [15.006, -29.823, 14.64], [11.065, -27.548, 15.764], [11.074, -25.512, 17.278], [13.156, -26.676, 14.078], [9.3, -24.489, 15.793], [9.393, -22.544, 17.526], [11.014, -23.055, 14.092], [7.515, -21.317, 16.435], [7.35, -19.342, 18.202], [9.114, -19.781, 15.152], [5.466, -18.052, 16.981], [5.356, -15.828, 18.166], [7.397, -17.034, 15.607], [3.582, -14.982, 16.355], [3.567, -12.771, 17.668], [5.691, -14.159, 15.037], [14.765, -27.584, 15.998], [14.476, -25.546, 17.484], [17.031, -26.682, 15.077], [12.835, -24.482, 15.766], [12.881, -22.457, 17.344], [14.969, -23.566, 14.471], [11.026, -21.272, 16.057], [11.24, -19.361, 17.908], [12.794, -19.914, 14.656], [0.005, 0.001, 13.371], [-0.664, -8.107, 13.306], [1.876, -4.231, 13.244], [0.905, -12.19, 13.24], [3.688, -8.498, 13.311], [6.195, -4.931, 13.3], [2.686, -16.348, 13.362], [5.519, -12.455, 13.308], [8.249, -9.038, 13.242], [7.354, -16.989, 13.194], [10.252, -13.263, 13.353], [9.135, -21.341, 13.342], [8.885, -23.934, 12.506], [9.876, -16.018, 12.627], [-0.264, -2.631, 12.49], [-1.26, -10.617, 12.447], [1.588, -6.877, 12.409], [4.314, -3.149, 12.447], [0.573, -14.842, 12.492], [3.324, -11.116, 12.399], [6.12, -7.486, 12.384], [5.255, -15.293, 12.625], [7.989, -11.707, 12.447], [6.935, -19.663, 12.606], [6.743, -22.297, 11.544], [7.663, -14.334, 11.544], [10.421, -10.618, 11.544], [9.502, -18.581, 11.544], [-0.613, -5.309, 11.544], [2.146, -1.593, 11.544], [-1.532, -13.272, 11.544], [1.226, -9.556, 11.544], [3.985, -5.84, 11.544], [3.065, -13.803, 11.544], [5.824, -10.087, 11.544], [4.904, -18.05, 11.544], [6.437, -4.778, 10.538], [5.517, -12.741, 10.538], [8.276, -9.025, 10.538], [7.356, -16.988, 10.538], [10.115, -13.272, 10.538], [0.0, 0.0, 10.538], [9.195, -21.236, 10.538], [-0.92, -7.963, 10.538], [1.839, -4.247, 10.538], [0.92, -12.21, 10.538], [3.678, -8.494, 10.538], [2.759, -16.458, 10.538], [2.452, -19.112, 9.633], [3.372, -11.149, 9.633], [6.13, -7.432, 9.633], [5.211, -15.396, 9.633], [7.969, -11.68, 9.633], [10.728, -7.963, 9.633], [7.05, -19.643, 9.633], [9.808, -15.927, 9.633], [-0.306, -2.654, 9.633], [-1.226, -10.618, 9.633], [1.533, -6.902, 9.633], [0.613, -14.865, 9.633], [2.146, -1.593, 8.51], [1.226, -9.556, 8.51], [3.985, -5.84, 8.51], [3.065, -13.803, 8.51], [5.824, -10.087, 8.51], [8.582, -6.371, 8.51], [4.904, -18.05, 8.51], [7.663, -14.334, 8.51], [10.421, -10.618, 8.51], [9.502, -18.581, 8.51], [-0.613, -5.309, 8.51], [-1.532, -13.272, 8.51], [-1.839, -15.927, 7.758], [-0.92, -7.963, 7.758], [1.839, -4.247, 7.758], [0.92, -12.21, 7.758], [3.678, -8.494, 7.758], [4.598, -20.705, 7.758], [2.759, -16.458, 7.758], [5.517, -12.741, 7.758], [8.276, -9.025, 7.758], [7.356, -16.988, 7.758], [10.115, -13.272, 7.758], [9.195, -21.236, 7.758], [8.889, -23.89, 7.0], [9.808, -15.927, 7.0], [-0.306, -2.654, 7.0], [-1.226, -10.618, 7.0], [1.533, -6.902, 7.0], [2.452, -19.112, 7.0], [0.613, -14.865, 7.0], [3.372, -11.149, 7.0], [6.13, -7.432, 7.0], [5.211, -15.396, 7.0], [7.969, -11.68, 7.0], [7.05, -19.643, 7.0]]}, "structure_after_dft": {"cell_A": [[-1.839, -15.927, 0.0], [12.873, -9.556, 0.0], [0.0, 0.0, 25.202]], "symbols": ["Zr", "S", "S", "Zr", "S", "S", "Zr", "S", "S", "Zr", "S", "S", "Zr", "S", "S", "Zr", "S", "S", "Zr", "S", "S", "Zr", "S", "S", "Zr", "S", "S", "Zr", "S", "S", "Zr", "S", "S", "Zr", "S", "S", "Zr", "S", "S", "Zr", "S", "S", "Zr", "S", "S", "Zr", "S", "S", "Zr", "S", "S", "Zr", "S", "S", "Zr", "S", "S", "Ta", "Ta", "Ta", "Ta", "Ta", "Ta", "Ta", "Ta", "Ta", "Ta", "Ta", "Ta", "Ta", "Ta", "Ta", "Ta", "Ta", "Ta", "Ta", "Ta", "Ta", "Ta", "Ta", "Ta", "Ta", "Ta", "Ta", "Ta", "Ta", "Ta", "Ta", "Ta", "Ta", "Ta", "Ta", "Ta", "Ta", "Ta", "Ta", "Ta", "Ta", "Ta", "Ta", "Ta", "Ta", "Ta", "Ta", "Ta", "Ta", "Ta", "Ta", "Ta", "Ta", "Ta", "Ta", "Ta", "Ta", "Ta", "Ta", "Ta", "Ta", "Ta", "Ta", "Ta", "Ta", "Ta", "Ta", "Ta", "Ta", "Ta", "Ta", "Ta", "Ta", "Ta", "Ta", "Ta", "Ta", "Ta", "Ta", "Ta", "Ta", "Ta", "Ta", "Ta", "Ta", "Ta", "Ta", "Ta", "Ta", "Ta", "Ta", "Ta", "Ta", "Ta", "Ta", "Ta"], "positions_A": [[7.696, -34.296, 17.111], [7.598, -31.934, 18.434], [9.2, -32.91, 15.384], [5.686, -30.849, 16.994], [5.844, -28.54, 17.91], [7.453, -30.242, 15.307], [3.897, -27.737, 16.472], [4.055, -25.547, 17.756], [5.637, -26.801, 14.762], [13.119, -37.151, 15.916], [13.208, -35.25, 17.652], [15.217, -36.14, 14.73], [11.288, -34.086, 16.474], [11.523, -31.852, 17.764], [13.124, -33.037, 14.839], [9.317, -30.983, 16.958], [9.693, -28.582, 17.424], [10.668, -30.153, 14.063], [7.66, -27.814, 16.099], [7.886, -25.618, 17.421], [9.145, -26.898, 14.123], [5.937, -24.488, 16.357], [5.798, -22.4, 17.756], [7.628, -23.14, 14.602], [4.004, -21.261, 16.268], [3.719, -19.116, 17.543], [6.14, -20.13, 14.932], [15.047, -34.078, 16.358], [15.103, -31.91, 17.72], [16.97, -33.058, 14.736], [13.373, -30.883, 16.241], [13.068, -28.622, 17.256], [15.113, -30.15, 14.476], [11.356, -27.623, 15.65], [11.423, -25.596, 17.151], [13.252, -26.797, 13.96], [9.54, -24.562, 15.772], [9.776, -22.604, 17.411], [11.277, -23.154, 14.01], [7.808, -21.385, 16.517], [7.488, -19.367, 18.205], [9.429, -19.852, 15.212], [5.832, -18.145, 16.681], [5.484, -16.005, 17.968], [7.871, -17.09, 15.582], [3.879, -15.152, 16.0], [3.766, -12.96, 17.412], [6.083, -14.166, 14.965], [14.93, -27.81, 15.725], [14.82, -25.688, 17.206], [17.641, -26.661, 14.511], [13.157, -24.564, 15.601], [13.228, -22.568, 17.2], [15.273, -23.524, 14.098], [11.457, -21.32, 15.874], [11.58, -19.506, 17.932], [13.07, -19.765, 14.524], [0.041, -0.06, 13.322], [-0.731, -8.067, 13.276], [1.91, -4.106, 13.38], [0.742, -12.288, 13.335], [3.818, -8.546, 13.305], [6.275, -4.871, 13.266], [2.736, -16.404, 13.351], [5.631, -12.38, 13.336], [8.139, -8.903, 13.345], [7.271, -17.103, 13.239], [10.198, -13.298, 13.329], [9.164, -21.396, 13.43], [8.886, -23.948, 12.502], [9.811, -16.001, 12.529], [-0.275, -2.65, 12.438], [-1.303, -10.621, 12.469], [1.593, -6.901, 12.488], [4.308, -3.125, 12.447], [0.581, -14.888, 12.441], [3.308, -11.152, 12.47], [6.117, -7.418, 12.31], [5.285, -15.277, 12.664], [8.027, -11.662, 12.458], [7.002, -19.702, 12.509], [6.743, -22.297, 11.522], [7.663, -14.334, 11.522], [10.421, -10.618, 11.522], [9.502, -18.581, 11.522], [-0.613, -5.309, 11.522], [2.146, -1.593, 11.522], [-1.532, -13.272, 11.522], [1.226, -9.556, 11.522], [3.985, -5.84, 11.522], [3.065, -13.803, 11.522], [5.824, -10.087, 11.522], [4.904, -18.05, 11.522], [6.437, -4.778, 10.561], [5.517, -12.741, 10.561], [8.276, -9.025, 10.561], [7.356, -16.988, 10.561], [10.115, -13.272, 10.561], [0.0, 0.0, 10.561], [9.195, -21.236, 10.561], [-0.92, -7.963, 10.561], [1.839, -4.247, 10.561], [0.92, -12.21, 10.561], [3.678, -8.494, 10.561], [2.759, -16.458, 10.561], [2.452, -19.112, 9.67], [3.372, -11.149, 9.67], [6.13, -7.432, 9.67], [5.211, -15.396, 9.67], [7.969, -11.68, 9.67], [10.728, -7.963, 9.67], [7.05, -19.643, 9.67], [9.808, -15.927, 9.67], [-0.306, -2.654, 9.67], [-1.226, -10.618, 9.67], [1.533, -6.902, 9.67], [0.613, -14.865, 9.67], [2.146, -1.593, 8.554], [1.226, -9.556, 8.554], [3.985, -5.84, 8.554], [3.065, -13.803, 8.554], [5.824, -10.087, 8.554], [8.582, -6.371, 8.554], [4.904, -18.05, 8.554], [7.663, -14.334, 8.554], [10.421, -10.618, 8.554], [9.502, -18.581, 8.554], [-0.613, -5.309, 8.554], [-1.532, -13.272, 8.554], [-1.839, -15.927, 7.763], [-0.92, -7.963, 7.763], [1.839, -4.247, 7.763], [0.92, -12.21, 7.763], [3.678, -8.494, 7.763], [4.598, -20.705, 7.763], [2.759, -16.458, 7.763], [5.517, -12.741, 7.763], [8.276, -9.025, 7.763], [7.356, -16.988, 7.763], [10.115, -13.272, 7.763], [9.195, -21.236, 7.763], [8.889, -23.89, 7.055], [9.808, -15.927, 7.055], [-0.306, -2.654, 7.055], [-1.226, -10.618, 7.055], [1.533, -6.902, 7.055], [2.452, -19.112, 7.055], [0.613, -14.865, 7.055], [3.372, -11.149, 7.055], [6.13, -7.432, 7.055], [5.211, -15.396, 7.055], [7.969, -11.68, 7.055], [7.05, -19.643, 7.055]]}}, {"contact_thickness": "9 planes", "contact_strains": [-0.0071, -0.0071], "area_A2": 222.61, "weight": 0.5, "values": {"electron_barrier_eV": 0.748, "hole_barrier_eV": 1.238, "work_function_of_slab_underside_eV": 3.811, "vacuum_level_change_on_adding_sheet_eV": 1.453, "rigid_work_of_separation_J_per_m2": 3.18, "spacing_between_outer_planes_A": 1.355}, "largest_force_eV_per_A": 0.033, "structure_from_learned_potential": {"cell_A": [[-1.839, -15.927, 0.0], [12.873, -9.556, 0.0], [0.0, 0.0, 26.216]], "symbols": ["Zr", "S", "S", "Zr", "S", "S", "Zr", "S", "S", "Zr", "S", "S", "Zr", "S", "S", "Zr", "S", "S", "Zr", "S", "S", "Zr", "S", "S", "Zr", "S", "S", "Zr", "S", "S", "Zr", "S", "S", "Zr", "S", "S", "Zr", "S", "S", "Zr", "S", "S", "Zr", "S", "S", "Zr", "S", "S", "Zr", "S", "S", "Zr", "S", "S", "Zr", "S", "S", "Ta", "Ta", "Ta", "Ta", "Ta", "Ta", "Ta", "Ta", "Ta", "Ta", "Ta", "Ta", "Ta", "Ta", "Ta", "Ta", "Ta", "Ta", "Ta", "Ta", "Ta", "Ta", "Ta", "Ta", "Ta", "Ta", "Ta", "Ta", "Ta", "Ta", "Ta", "Ta", "Ta", "Ta", "Ta", "Ta", "Ta", "Ta", "Ta", "Ta", "Ta", "Ta", "Ta", "Ta", "Ta", "Ta", "Ta", "Ta", "Ta", "Ta", "Ta", "Ta", "Ta", "Ta", "Ta", "Ta", "Ta", "Ta", "Ta", "Ta", "Ta", "Ta", "Ta", "Ta", "Ta", "Ta", "Ta", "Ta", "Ta", "Ta", "Ta", "Ta", "Ta", "Ta", "Ta", "Ta", "Ta", "Ta", "Ta", "Ta", "Ta", "Ta", "Ta", "Ta", "Ta", "Ta", "Ta", "Ta", "Ta", "Ta", "Ta", "Ta", "Ta", "Ta", "Ta", "Ta", "Ta", "Ta", "Ta", "Ta", "Ta", "Ta", "Ta", "Ta", "Ta", "Ta", "Ta", "Ta"], "positions_A": [[12.01, -35.654, 17.876], [12.078, -33.334, 18.783], [13.463, -35.034, 15.937], [10.096, -32.584, 17.368], [10.208, -30.356, 18.62], [11.77, -31.556, 15.63], [8.324, -29.309, 17.283], [8.214, -27.12, 18.529], [10.202, -28.131, 15.695], [17.414, -38.79, 17.41], [17.544, -36.588, 18.593], [19.187, -37.964, 15.694], [15.62, -35.538, 17.24], [15.74, -33.342, 18.401], [17.162, -34.761, 15.318], [13.813, -32.593, 16.926], [13.994, -30.422, 18.322], [15.421, -31.538, 15.039], [12.087, -29.343, 17.179], [12.005, -27.301, 18.73], [13.902, -27.921, 15.565], [10.239, -26.099, 17.363], [9.837, -24.058, 18.815], [12.253, -24.823, 16.033], [8.318, -22.928, 16.929], [8.039, -20.898, 18.439], [10.587, -22.012, 16.035], [19.295, -35.635, 16.966], [19.233, -33.486, 18.245], [21.475, -34.716, 15.564], [17.486, -32.462, 16.687], [17.516, -30.435, 18.237], [19.57, -31.574, 14.99], [15.75, -29.366, 16.788], [15.843, -27.432, 18.539], [17.427, -27.855, 15.066], [13.949, -26.177, 17.503], [13.775, -24.187, 19.216], [15.554, -24.666, 16.196], [11.878, -22.924, 17.949], [11.797, -20.689, 19.117], [13.823, -21.964, 16.58], [10.015, -19.874, 17.319], [10.002, -17.649, 18.63], [12.093, -19.014, 15.956], [8.243, -16.618, 17.084], [8.299, -14.524, 18.583], [10.28, -15.534, 15.69], [19.273, -29.39, 16.738], [19.316, -27.359, 18.334], [21.381, -28.413, 15.452], [17.468, -26.14, 17.077], [17.687, -24.212, 18.908], [19.207, -24.773, 15.637], [15.682, -22.991, 18.044], [15.839, -20.67, 19.112], [17.085, -21.9, 16.046], [-0.226, -0.171, 14.262], [-0.915, -7.674, 14.29], [1.747, -4.23, 14.245], [0.916, -12.205, 14.176], [3.842, -8.479, 14.35], [6.446, -4.778, 14.35], [2.697, -16.571, 14.315], [5.794, -12.916, 14.305], [8.329, -8.962, 14.245], [7.388, -16.985, 14.217], [10.139, -13.303, 14.289], [9.127, -21.138, 14.358], [8.923, -23.85, 13.406], [9.772, -15.897, 13.322], [-0.332, -2.699, 13.288], [-1.186, -10.518, 13.557], [1.558, -6.918, 13.406], [4.267, -3.235, 13.48], [0.507, -14.886, 13.527], [3.433, -11.243, 13.605], [6.182, -7.396, 13.437], [5.186, -15.407, 13.396], [8.032, -11.646, 13.382], [7.013, -19.634, 13.447], [6.743, -22.297, 12.507], [7.663, -14.334, 12.507], [10.421, -10.618, 12.507], [9.502, -18.581, 12.507], [-0.613, -5.309, 12.507], [2.146, -1.593, 12.507], [-1.532, -13.272, 12.507], [1.226, -9.556, 12.507], [3.985, -5.84, 12.507], [3.065, -13.803, 12.507], [5.824, -10.087, 12.507], [4.904, -18.05, 12.507], [6.437, -4.778, 11.526], [5.517, -12.741, 11.526], [8.276, -9.025, 11.526], [7.356, -16.988, 11.526], [10.115, -13.272, 11.526], [0.0, 0.0, 11.526], [9.195, -21.236, 11.526], [-0.92, -7.963, 11.526], [1.839, -4.247, 11.526], [0.92, -12.21, 11.526], [3.678, -8.494, 11.526], [2.759, -16.458, 11.526], [2.452, -19.112, 10.552], [3.372, -11.149, 10.552], [6.13, -7.432, 10.552], [5.211, -15.396, 10.552], [7.969, -11.68, 10.552], [10.728, -7.963, 10.552], [7.05, -19.643, 10.552], [9.808, -15.927, 10.552], [-0.306, -2.654, 10.552], [-1.226, -10.618, 10.552], [1.533, -6.902, 10.552], [0.613, -14.865, 10.552], [2.146, -1.593, 9.631], [1.226, -9.556, 9.631], [3.985, -5.84, 9.631], [3.065, -13.803, 9.631], [5.824, -10.087, 9.631], [8.582, -6.371, 9.631], [4.904, -18.05, 9.631], [7.663, -14.334, 9.631], [10.421, -10.618, 9.631], [9.502, -18.581, 9.631], [-0.613, -5.309, 9.631], [-1.532, -13.272, 9.631], [-1.839, -15.927, 8.52], [-0.92, -7.963, 8.52], [1.839, -4.247, 8.52], [0.92, -12.21, 8.52], [3.678, -8.494, 8.52], [4.598, -20.705, 8.52], [2.759, -16.458, 8.52], [5.517, -12.741, 8.52], [8.276, -9.025, 8.52], [7.356, -16.988, 8.52], [10.115, -13.272, 8.52], [9.195, -21.236, 8.52], [8.889, -23.89, 7.77], [9.808, -15.927, 7.77], [-0.306, -2.654, 7.77], [-1.226, -10.618, 7.77], [1.533, -6.902, 7.77], [2.452, -19.112, 7.77], [0.613, -14.865, 7.77], [3.372, -11.149, 7.77], [6.13, -7.432, 7.77], [5.211, -15.396, 7.77], [7.969, -11.68, 7.77], [7.05, -19.643, 7.77], [6.743, -22.297, 7.0], [7.663, -14.334, 7.0], [10.421, -10.618, 7.0], [9.502, -18.581, 7.0], [-0.613, -5.309, 7.0], [2.146, -1.593, 7.0], [-1.532, -13.272, 7.0], [1.226, -9.556, 7.0], [3.985, -5.84, 7.0], [3.065, -13.803, 7.0], [5.824, -10.087, 7.0], [4.904, -18.05, 7.0]]}, "structure_after_dft": {"cell_A": [[-1.839, -15.927, 0.0], [12.873, -9.556, 0.0], [0.0, 0.0, 26.216]], "symbols": ["Zr", "S", "S", "Zr", "S", "S", "Zr", "S", "S", "Zr", "S", "S", "Zr", "S", "S", "Zr", "S", "S", "Zr", "S", "S", "Zr", "S", "S", "Zr", "S", "S", "Zr", "S", "S", "Zr", "S", "S", "Zr", "S", "S", "Zr", "S", "S", "Zr", "S", "S", "Zr", "S", "S", "Zr", "S", "S", "Zr", "S", "S", "Zr", "S", "S", "Zr", "S", "S", "Ta", "Ta", "Ta", "Ta", "Ta", "Ta", "Ta", "Ta", "Ta", "Ta", "Ta", "Ta", "Ta", "Ta", "Ta", "Ta", "Ta", "Ta", "Ta", "Ta", "Ta", "Ta", "Ta", "Ta", "Ta", "Ta", "Ta", "Ta", "Ta", "Ta", "Ta", "Ta", "Ta", "Ta", "Ta", "Ta", "Ta", "Ta", "Ta", "Ta", "Ta", "Ta", "Ta", "Ta", "Ta", "Ta", "Ta", "Ta", "Ta", "Ta", "Ta", "Ta", "Ta", "Ta", "Ta", "Ta", "Ta", "Ta", "Ta", "Ta", "Ta", "Ta", "Ta", "Ta", "Ta", "Ta", "Ta", "Ta", "Ta", "Ta", "Ta", "Ta", "Ta", "Ta", "Ta", "Ta", "Ta", "Ta", "Ta", "Ta", "Ta", "Ta", "Ta", "Ta", "Ta", "Ta", "Ta", "Ta", "Ta", "Ta", "Ta", "Ta", "Ta", "Ta", "Ta", "Ta", "Ta", "Ta", "Ta", "Ta", "Ta", "Ta", "Ta", "Ta", "Ta", "Ta", "Ta", "Ta"], "positions_A": [[11.757, -35.84, 17.641], [11.952, -33.53, 18.527], [13.17, -35.386, 15.495], [9.921, -32.76, 17.244], [9.851, -30.651, 18.707], [11.473, -31.526, 15.51], [8.055, -29.49, 17.288], [7.983, -27.309, 18.564], [10.068, -28.418, 15.79], [17.298, -38.924, 17.417], [17.286, -36.645, 18.365], [19.065, -38.161, 15.665], [15.338, -35.658, 16.93], [15.487, -33.509, 18.174], [17.085, -34.941, 15.068], [13.586, -32.623, 16.706], [13.823, -30.552, 18.19], [15.35, -31.632, 14.96], [11.673, -29.664, 17.368], [11.746, -27.533, 18.765], [13.688, -27.596, 15.06], [9.947, -26.235, 17.371], [9.556, -24.236, 18.857], [12.016, -25.011, 16.33], [8.043, -23.196, 16.826], [7.767, -21.101, 18.362], [10.321, -22.175, 16.152], [19.229, -35.832, 16.86], [18.987, -33.68, 18.192], [21.426, -34.947, 15.436], [17.323, -32.644, 16.572], [17.236, -30.6, 18.103], [19.407, -31.636, 14.99], [15.528, -29.524, 16.604], [15.496, -27.615, 18.374], [17.204, -27.92, 15.083], [13.611, -26.079, 17.899], [13.638, -24.116, 19.383], [15.206, -24.81, 16.297], [11.554, -23.009, 18.051], [11.694, -20.743, 19.154], [13.501, -22.208, 16.539], [9.806, -20.01, 17.459], [9.888, -17.768, 18.724], [11.716, -19.171, 15.886], [8.033, -16.814, 17.296], [8.074, -14.668, 18.704], [9.84, -15.739, 15.686], [19.062, -29.465, 16.735], [18.977, -27.514, 18.392], [21.237, -28.5, 15.546], [17.188, -26.208, 17.084], [17.472, -24.272, 18.888], [19.043, -24.958, 15.715], [15.541, -22.986, 17.98], [15.63, -20.67, 18.926], [16.882, -22.113, 15.921], [-0.173, -0.079, 14.225], [-0.946, -7.767, 14.23], [1.762, -4.262, 14.331], [0.858, -12.107, 14.192], [3.758, -8.522, 14.295], [6.379, -4.785, 14.281], [2.712, -16.514, 14.29], [5.787, -13.022, 14.302], [8.311, -8.846, 14.29], [7.54, -16.949, 14.293], [10.059, -13.381, 14.268], [9.103, -21.126, 14.402], [8.922, -23.808, 13.426], [9.82, -15.918, 13.252], [-0.349, -2.672, 13.38], [-1.246, -10.552, 13.452], [1.565, -6.922, 13.421], [4.262, -3.22, 13.402], [0.559, -14.833, 13.457], [3.433, -11.279, 13.615], [6.142, -7.407, 13.389], [5.204, -15.454, 13.404], [8.01, -11.639, 13.417], [7.018, -19.618, 13.456], [6.743, -22.297, 12.52], [7.663, -14.334, 12.52], [10.421, -10.618, 12.52], [9.502, -18.581, 12.52], [-0.613, -5.309, 12.52], [2.146, -1.593, 12.52], [-1.532, -13.272, 12.52], [1.226, -9.556, 12.52], [3.985, -5.84, 12.52], [3.065, -13.803, 12.52], [5.824, -10.087, 12.52], [4.904, -18.05, 12.52], [6.437, -4.778, 11.498], [5.517, -12.741, 11.498], [8.276, -9.025, 11.498], [7.356, -16.988, 11.498], [10.115, -13.272, 11.498], [0.0, 0.0, 11.498], [9.195, -21.236, 11.498], [-0.92, -7.963, 11.498], [1.839, -4.247, 11.498], [0.92, -12.21, 11.498], [3.678, -8.494, 11.498], [2.759, -16.458, 11.498], [2.452, -19.112, 10.572], [3.372, -11.149, 10.572], [6.13, -7.432, 10.572], [5.211, -15.396, 10.572], [7.969, -11.68, 10.572], [10.728, -7.963, 10.572], [7.05, -19.643, 10.572], [9.808, -15.927, 10.572], [-0.306, -2.654, 10.572], [-1.226, -10.618, 10.572], [1.533, -6.902, 10.572], [0.613, -14.865, 10.572], [2.146, -1.593, 9.68], [1.226, -9.556, 9.68], [3.985, -5.84, 9.68], [3.065, -13.803, 9.68], [5.824, -10.087, 9.68], [8.582, -6.371, 9.68], [4.904, -18.05, 9.68], [7.663, -14.334, 9.68], [10.421, -10.618, 9.68], [9.502, -18.581, 9.68], [-0.613, -5.309, 9.68], [-1.532, -13.272, 9.68], [-1.839, -15.927, 8.578], [-0.92, -7.963, 8.578], [1.839, -4.247, 8.578], [0.92, -12.21, 8.578], [3.678, -8.494, 8.578], [4.598, -20.705, 8.578], [2.759, -16.458, 8.578], [5.517, -12.741, 8.578], [8.276, -9.025, 8.578], [7.356, -16.988, 8.578], [10.115, -13.272, 8.578], [9.195, -21.236, 8.578], [8.889, -23.89, 7.799], [9.808, -15.927, 7.799], [-0.306, -2.654, 7.799], [-1.226, -10.618, 7.799], [1.533, -6.902, 7.799], [2.452, -19.112, 7.799], [0.613, -14.865, 7.799], [3.372, -11.149, 7.799], [6.13, -7.432, 7.799], [5.211, -15.396, 7.799], [7.969, -11.68, 7.799], [7.05, -19.643, 7.799], [6.743, -22.297, 7.053], [7.663, -14.334, 7.053], [10.421, -10.618, 7.053], [9.502, -18.581, 7.053], [-0.613, -5.309, 7.053], [2.146, -1.593, 7.053], [-1.532, -13.272, 7.053], [1.226, -9.556, 7.053], [3.985, -5.84, 7.053], [3.065, -13.803, 7.053], [5.824, -10.087, 7.053], [4.904, -18.05, 7.053]]}}], "notes_on_the_results": {"notes": ["in the first cell, the atoms of the sheet's lowest plane lie from 0.63 to 2.26 Å over the contact's top plane, and the barriers are means over places that differ by up to 0.70 eV", "in the second cell, the atoms of the sheet's lowest plane lie from 0.68 to 2.26 Å over the contact's top plane, and the barriers are means over places that differ by up to 0.71 eV", "a bond in the sheet has changed by over 10%, so the barriers only say where the free sheet's edges would lie"]}, "run_times": ["starting structure from the learned potential PET-MAD, 2 runs (153 to 165 atoms): 119 to 126 s each on 16 vCPUs (AMD EPYC).", "r²SCAN+rVV10 relaxation in our DFT code, 4 runs (153 to 165 atoms): 1,124 to 4,716 s each on 60 vCPUs (AMD EPYC, Intel Xeon).", "r²SCAN+rVV10 single point in our DFT code, 2 runs (153 to 165 atoms): 207 to 260 s each on 60 vCPUs (AMD EPYC).", "r²SCAN+rVV10 single points on the whole and its two parts in our DFT code, 2 runs (153 to 165 atoms): 644 to 658 s each on 60 vCPUs (AMD EPYC, Intel Xeon)."]}